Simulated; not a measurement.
{"conductor": "Al3Sc (L12)", "boundary": "Σ5 (210)[001] symmetric tilt boundary", "disorientation_deg": 36.9, "guest": "Mo in place of Sc", "series": ["The resistance that guests add to the Σ5 (210)[001] symmetric tilt boundary of Al3Sc (L12)", "The resistance that Mo adds to conductors' grain boundaries"], "method": "Landauer transmission at zero bias between two semi-infinite perfect crystals, from plane-wave PAW DFT in our DFT code, in r²SCAN, PBEsol and LAK (the meta-GGA of Lebeda, Aschebrock and Kümmel), all on one structure. The junction's potential comes from a slab of 106 atoms, with about 15 Å or more of each crystal, k-points that span 38 Å or more, a Gaussian smearing of 0.1 eV and no search for lower electronic states. Each crystal's potential comes from a bulk run of its own. The plane waves fade out smoothly around 450 eV in r²SCAN, 300 eV in PBEsol and 570 eV in LAK. The conductance per area, G, is averaged over the electrons' energies at 300 K, with the atoms at rest, and is summed over 1,049 inequivalent k-points in r²SCAN, which the program refined. With G₁ and G₂ the perfect crystals' ballistic conductances, the specific resistance is 1/G − (1/G₁ + 1/G₂)/2, a formula that takes the arriving electrons' directions to be randomised. 1 fΩ m² is 10⁻¹⁵ Ω m². Those sizes and methods are of the cell with 2.68 guests per nm². The clean boundary has the same cutoffs, in its own repeat.", "structure_found_by": "The clean boundary is flat, ordered and at 0 K. 1,721 trials on interatomic potentials, ranked by the learned potential PET-MAD, proposed its forms, at the crystal's own composition. r²SCAN relaxed the best in a periodic bicrystal, whose boundaries are about 13 Å apart, and this is the lowest that ended soundly, or the simplest that ties with it. It was then set between two perfect crystals at r²SCAN's lattice, which were held at the offset of that bicrystal's grains, and r²SCAN relaxed the 20 Å between them again, in a slab with about 7 Å or more of each. At 0.89 guests per nm², a learned potential proposed the guest's sites, r²SCAN relaxed 2 of them, and the lowest sound one was taken. Each denser cell starts from that site in a smaller repeat, with no new search, so it needn't be the lowest form at its coverage, and whether it would form wasn't calculated. Every cell was relaxed as a bicrystal with guests at one of its two boundaries, whose grains could part and slide, and then between perfect crystals as the clean one was. The guests are an ordered array, and not a random one. The dilute guest had no moment over 0.1 μB, so no cell has spin.", "tests": "On 15 ordered grain boundaries in 11 conductors, 25 Å of each crystal in the slab changed the resistance by at most 0.5%. Relaxing a region about 10 Å thicker around each of those boundaries changed its resistance by at most 2%. As a second code, SIESTA with TBtrans repeated 200 of our smaller ordered boundaries in PBEsol, on the same structures and by the same formula. Of those, 95 had a guest, and 183 were drawn at random. It gave no result on 2 more. Our DFT code's whole resistance differed from SIESTA's by a median 1.3%, and by at most 20%. In seven null tests, in which the guest was the host's own atom in a shaken supercell, the resistance came within 1.5% of the clean boundary's, and our margin for a real change is twice that. Without the refined run, what the guests add in the main method moved by a median 0.2% of the clean boundary's resistance, and by at most 3%, in 51 cells of 19 cases. A null test at copper's coherent twin was then 3.6% off, so without that run the margin is 7% at a boundary that reflects under a tenth.", "lab_check": "We found no usable measurement of what a known amount of an impurity adds to a boundary's resistance. On elemental metals' clean boundaries this method missed its lab check, as in earlier studies, since real polycrystals resisted up to several times as much.", "the_dilute_site": {"about": "In r²SCAN, PBEsol and RPBE, on r²SCAN's structures, scaled to each method's lattice, at a fixed length and at 0 K. A negative energy favours the boundary over the guest's lowest such site in the bulk. In 20 tests, twice the area moved such an energy by about 0.04 eV on average (3 to 6% of the mean size), and by 0.2 eV at most. The lab check above isn't of these energies.", "sort": "in place of Sc", "distance_from_the_boundary's_plane_A": 3.24, "segregation_energy_eV": {"r²SCAN": -0.42, "PBEsol": -0.39, "RPBE": -0.39}}, "by_coverage": [{"guests_per_nm2": 0.89, "guests'_spacing_along_their_rows_and_between_those_A": [9.1, 12.3], "doubts": ["Some of these results are doubtful; see the notes after them."], "results": {"r²SCAN": {"specific_resistance_fOhm_m2": 1.67, "conductance_per_fOhm_m2": 0.2937, "perfect_crystal's_ballistic_conductance_per_fOhm_m2": 0.576, "percent_of_channels_reflected": 49.0, "program's_estimate_of_the_k_sum's_error_in_the_conductance_percent": 0.9}, "PBEsol": {"specific_resistance_fOhm_m2": 1.65, "conductance_per_fOhm_m2": 0.296, "perfect_crystal's_ballistic_conductance_per_fOhm_m2": 0.579, "percent_of_channels_reflected": 48.8, "program's_estimate_of_the_k_sum's_error_in_the_conductance_percent": 0.9}, "LAK": {"specific_resistance_fOhm_m2": 1.67, "conductance_per_fOhm_m2": 0.293, "perfect_crystal's_ballistic_conductance_per_fOhm_m2": 0.575, "percent_of_channels_reflected": 49.0, "program's_estimate_of_the_k_sum's_error_in_the_conductance_percent": 0.9}}, "clean_boundary's_specific_resistance_fOhm_m2": {"r²SCAN": 1.54, "PBEsol": 1.48, "LAK": 1.56}, "added_resistance_fOhm_m2": {"r²SCAN": 0.13, "PBEsol": 0.17, "LAK": 0.11}, "added_as_percent_of_the_clean": {"r²SCAN": 9, "PBEsol": 12, "LAK": 7}, "agreement": "All 3 methods with a value have it raise the resistance, by 7% to 12%.", "in_r²SCAN": {"guest's_neighbours_within_1.25_times_its_shortest_bonds_A": {"Al": [2.65, 2.75, 2.75, 2.77, 2.77, 2.8, 2.8, 2.83, 2.85, 2.85, 2.9]}, "widening_over_the_clean_boundary_A": 0.02, "grains'_slide_from_the_start_A": 0.05, "largest_change_in_a_distance_under_3.5_A_from_the_start_A": 0.02, "guest's_Bader_charge_e": "left out, as the program doubted its basins"}, "notes_on_the_results": {"doubts": ["In r²SCAN and PBEsol and LAK this cell or the clean one lacks the second, refined self-consistent run, so their difference is less sure."]}}, {"guests_per_nm2": 2.68, "guests'_spacing_along_their_rows_and_between_those_A": [4.1, 9.1], "doubts": ["Some of these results are doubtful; see the notes after them."], "results": {"r²SCAN": {"specific_resistance_fOhm_m2": 2.22, "conductance_per_fOhm_m2": 0.2527, "perfect_crystal's_ballistic_conductance_per_fOhm_m2": 0.576, "percent_of_channels_reflected": 56.1, "program's_estimate_of_the_k_sum's_error_in_the_conductance_percent": 0.6}, "PBEsol": {"specific_resistance_fOhm_m2": 2.19, "conductance_per_fOhm_m2": 0.2554, "perfect_crystal's_ballistic_conductance_per_fOhm_m2": 0.579, "percent_of_channels_reflected": 55.9, "program's_estimate_of_the_k_sum's_error_in_the_conductance_percent": 0.7}, "LAK": {"specific_resistance_fOhm_m2": 2.26, "conductance_per_fOhm_m2": 0.2499, "perfect_crystal's_ballistic_conductance_per_fOhm_m2": 0.574, "percent_of_channels_reflected": 56.5, "program's_estimate_of_the_k_sum's_error_in_the_conductance_percent": 0.7}}, "clean_boundary's_specific_resistance_fOhm_m2": {"r²SCAN": 1.54, "PBEsol": 1.48, "LAK": 1.56}, "added_resistance_fOhm_m2": {"r²SCAN": 0.68, "PBEsol": 0.71, "LAK": 0.7}, "added_as_percent_of_the_clean": {"r²SCAN": 45, "PBEsol": 48, "LAK": 45}, "agreement": "All 3 methods with a value have it raise the resistance, by 45% to 48%.", "in_r²SCAN": {"guest's_neighbours_within_1.25_times_its_shortest_bonds_A": {"Al": [2.65, 2.74, 2.74, 2.78, 2.78, 2.79, 2.79, 2.8, 2.81, 2.88, 2.88]}, "widening_over_the_clean_boundary_A": -0.02, "grains'_slide_from_the_start_A": 0.26, "largest_change_in_a_distance_under_3.5_A_from_the_start_A": 0.21, "guest's_Bader_charge_e": "left out, as the program doubted its basins"}, "notes_on_the_results": {"doubts": ["In r²SCAN and PBEsol and LAK this cell or the clean one lacks the second, refined self-consistent run, so their difference is less sure."]}}], "the_boundary": {"about": "In r²SCAN, for the clean boundary in the periodic bicrystal. A bond joins unlike atoms within 3.61 Å. An atom is disturbed if its neighbours lie, as a root mean square, over a tenth of the shortest bond from their places in either grain.", "lattice_constants_A": [4.087, 4.087, 4.087], "energy_J_m2": 0.9, "excess_volume_A3_per_A2": 0.41, "repeat's_area_A2": 37.3, "the_boundary's_plane_is": "a glide plane", "disturbed_atoms_per_nm2": 26.8, "net_bonds_missing_per_nm2": 0.0, "shortest_distances_A": {"bicrystal": {"Al–Al": 2.56, "Al–Sc": 2.85, "Sc–Sc": 4.0}, "bulk": {"Al–Al": 2.89, "Al–Sc": 2.89, "Sc–Sc": 4.09}}}, "structure_at_2.68_guests_per_nm2": {"guest's_place_among_the_atoms_between_counted_from_0": 14, "repeat_in_the_plane_A": [[4.0866, 0.0, 0.0], [0.0, 9.1379, 0.0]], "lower_crystal": {"fills_the_heights_below_A": 3.406, "vectors_A": [[4.0866, 0.0, 0.0], [0.0, 9.1379, 0.0], [0.0, -3.6552, 1.8276]], "atoms_A": [["Sc", 0.0, 1.404, 4.777], ["Al", 2.043, -0.424, 5.691], ["Al", 2.043, 2.317, 6.605], ["Al", 0.0, 0.49, 7.519]]}, "atoms_between_A": [["Al", 0.0, 7.794, 3.867], ["Al", 2.043, 3.234, 3.876], ["Al", 2.043, 5.969, 4.783], ["Sc", 0.0, 1.409, 4.785], ["Al", 0.0, 4.153, 5.716], ["Al", 2.043, 8.719, 5.688], ["Sc", 0.0, 6.884, 6.602], ["Al", 2.043, 2.32, 6.62], ["Al", 0.0, 0.488, 7.493], ["Al", 2.043, 5.072, 7.572], ["Al", 2.043, 7.828, 8.4], ["Sc", 0.0, 3.227, 8.466], ["Al", 2.043, 1.345, 9.307], ["Al", 0.0, 5.993, 9.373], ["Mo", 0.0, 8.722, 9.982], ["Al", 2.043, 4.118, 10.338], ["Al", 2.043, 6.911, 10.913], ["Al", 0.0, 2.125, 11.192], ["Al", 2.043, 0.276, 11.752], ["Sc", 0.0, 5.164, 12.312], ["Al", 2.043, 2.798, 12.889], ["Al", 2.043, 7.4, 13.468], ["Sc", 0.0, 0.445, 13.95], ["Al", 2.043, 4.889, 14.432], ["Al", 0.0, 6.655, 15.104], ["Al", 2.043, 2.001, 15.376], ["Al", 2.043, 8.467, 16.023], ["Sc", 0.0, 3.891, 16.132], ["Al", 0.0, 1.119, 16.971], ["Al", 2.043, 5.721, 17.041], ["Sc", 0.0, 7.531, 17.915], ["Al", 2.043, 2.972, 17.96], ["Al", 2.043, 0.226, 18.822], ["Al", 0.0, 4.795, 18.851], ["Sc", 0.0, 2.041, 19.756], ["Al", 2.043, 6.634, 19.761], ["Al", 0.0, 8.451, 20.664], ["Al", 2.043, 3.875, 20.688], ["Al", 2.043, 1.132, 21.587], ["Sc", 0.0, 5.711, 21.591], ["Al", 0.0, 2.961, 22.504], ["Al", 2.043, 7.537, 22.494]], "upper_crystal": {"fills_the_heights_above_A": 22.965, "vectors_A": [[-4.0866, 0.0, 0.0], [0.0, -9.1379, 0.0], [0.0, 3.6552, 1.8276]], "atoms_A": [["Sc", 4.086, 7.531, 17.939], ["Al", 2.043, 9.359, 18.853], ["Al", 2.043, 6.618, 19.767], ["Al", 4.086, 8.445, 20.68]]}}, "run_times": ["r²SCAN relaxation between two leads, in our DFT code (74 atoms): 8 s on one H200.", "r²SCAN relaxation of a bicrystal and its third vector, in our DFT code (168 atoms): 179 s on 32 vCPUs (AMD EPYC 9755).", "r²SCAN relaxation of a bicrystal and its third vector, in our DFT code (168 atoms): 9 s on one H200.", "r²SCAN relaxation between two leads, in our DFT code, 2 runs (74 to 222 atoms): 43 to 435 s each on 32 vCPUs (AMD EPYC, Intel Xeon).", "r²SCAN transmission in our DFT code, 2 runs (106 to 318 atoms): 111 to 458 s each on one H100.", "PBEsol transmission in our DFT code, 2 runs (106 to 318 atoms): 81 to 281 s each on one H100.", "LAK transmission in our DFT code, 2 runs (106 to 318 atoms): 116 to 608 s each on one H100.", "r²SCAN transmission in our DFT code (106 atoms): 1,818 s on 32 vCPUs (Intel Xeon).", "PBEsol transmission in our DFT code (106 atoms): 257 s on 32 vCPUs (AMD EPYC).", "LAK transmission in our DFT code (106 atoms): 768 s on 32 vCPUs (AMD EPYC).", "r²SCAN relaxation of a bicrystal and its third vector, in our DFT code, 2 runs (56 atoms): 24 to 91 s each on 16 vCPUs (AMD EPYC, Intel Xeon 6975P-C)."]}